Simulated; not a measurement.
{"material": "amorphous Zn₄₀Sn₃₁Al₁₉Ga₁₀ oxide", "nominal_atomic_percent": {"Al": 7.74, "Ga": 4.07, "O": 59.27, "Sn": 12.63, "Zn": 16.29}, "how_its_cells_were_made": "The learned potential PET-MAD-S 1.6 cooled 6 melts of about 102 atoms (starting temperature 3100 to 3800 K) at 69 to 85 K/ps, with its pressure corrected to DFT's, to 45% of their starting temperature, and then to 300 K in a few ps. VASP, in r²SCAN+rVV10 without spin, then relaxed each glass's atoms and volume at 0 K. Springs kept the hot anions from pairing. So fast a quench leaves more disorder than a real glass has, and the composition may really crystallise or unmix.", "cell": "Number 3 of 6. One cell's values scatter about the glass's.", "atoms_in_the_cell": {"Al": 8, "Ga": 4, "O": 61, "Sn": 13, "Zn": 17}, "structure": {"method": "A learned potential's quench, last relaxed in r²SCAN+rVV10 by our DFT code.", "cubic_cell_side_angstrom": 10.771, "positions_angstrom": {"Al": [[10.38, 2.73, 10.22], [5.42, 9.36, 4.9], [3.81, 1.02, 3.5], [5.53, 5.83, 0.42], [2.43, 4.87, 10.51], [10.23, 5.79, 10.76], [0.32, 0.75, 1.08], [8.52, 3.81, 1.71]], "Ga": [[6.07, 7.33, 8.22], [5.66, 3.07, 0.86], [6.19, 2.91, 8.9], [7.11, 10.64, 7.47]], "O": [[1.3, 10.21, 0.4], [5.08, 2.96, 5.21], [1.24, 2.07, 10.66], [0.55, 0.16, 4.92], [7.0, 10.42, 1.18], [0.62, 5.04, 3.88], [4.48, 9.4, 0.16], [9.25, 3.26, 3.2], [10.12, 10.47, 2.32], [8.09, 0.59, 4.02], [4.37, 7.08, 7.76], [6.87, 10.51, 9.27], [9.64, 1.32, 0.13], [2.09, 8.2, 9.26], [7.1, 5.95, 7.27], [5.33, 10.64, 3.66], [5.31, 1.99, 10.24], [5.91, 5.3, 4.33], [0.76, 0.26, 8.24], [10.6, 6.9, 1.31], [8.08, 3.2, 8.72], [9.53, 9.28, 10.43], [0.04, 2.89, 8.5], [3.92, 8.5, 4.59], [7.74, 5.33, 1.84], [0.91, 5.48, 9.81], [4.87, 4.51, 1.69], [3.19, 5.7, 3.75], [8.9, 0.59, 7.07], [6.7, 8.17, 4.63], [9.07, 6.36, 9.62], [5.64, 7.06, 1.89], [2.64, 10.6, 2.87], [3.87, 5.9, 10.4], [1.67, 9.11, 6.39], [1.25, 7.72, 4.04], [9.96, 4.68, 6.77], [8.0, 3.39, 5.69], [4.95, 2.0, 2.44], [9.74, 4.09, 0.42], [3.66, 0.68, 8.48], [2.79, 7.71, 1.64], [2.89, 3.72, 9.28], [2.85, 2.69, 3.71], [5.23, 4.05, 7.72], [9.34, 8.93, 5.46], [3.3, 0.55, 5.19], [5.6, 10.28, 6.38], [0.58, 1.86, 2.44], [10.49, 2.5, 5.36], [2.64, 2.49, 6.89], [1.87, 4.81, 1.41], [7.33, 2.51, 1.53], [2.1, 5.87, 7.02], [6.27, 7.2, 10.1], [6.25, 1.69, 7.44], [6.34, 4.44, 10.32], [8.57, 6.15, 4.64], [7.38, 8.55, 7.63], [10.31, 8.57, 8.01], [8.11, 8.22, 2.37]], "Sn": [[9.64, 4.47, 4.79], [7.2, 6.63, 3.22], [2.04, 1.93, 8.76], [2.15, 9.51, 4.52], [10.54, 9.99, 6.62], [1.42, 6.49, 2.45], [6.34, 4.39, 6.1], [4.42, 1.36, 6.68], [9.97, 1.24, 3.72], [4.38, 4.05, 3.59], [9.27, 2.65, 7.17], [6.7, 0.9, 2.62], [0.6, 9.43, 9.5]], "Zn": [[2.61, 7.83, 7.44], [8.14, 7.49, 6.09], [1.69, 1.98, 5.33], [9.74, 8.7, 1.51], [1.86, 6.11, 5.19], [5.02, 0.11, 9.81], [6.29, 8.67, 0.79], [0.56, 5.17, 7.96], [1.36, 3.51, 2.67], [7.79, 5.13, 9.08], [8.23, 0.13, 10.52], [2.93, 9.66, 1.26], [8.41, 9.35, 3.89], [3.69, 5.16, 8.06], [8.67, 8.15, 9.06], [3.57, 7.78, 10.34], [4.13, 7.33, 3.06]]}}, "density": {"method": "The volume that VASP's r²SCAN+rVV10 gave after the learned potential's quench.", "known_error": "It was 4% from the measured density (root mean square) in 45 oxide glasses and dense films.", "g_per_cm3": 5.48}, "thermal_conductivity": {"method": "Calculated by the harmonic theory of Allen and Feldman, in r²SCAN+rVV10 without spin, by our plane-wave PAW DFT code. That relaxed the cell's atoms again at its volume, to 0.003 eV/Å, and found its force constants by perturbation theory, at 500 eV and Γ. They were interpolated to 4×4×4 wavevectors, with the long-ranged forces of the Born charges. A mode's diffusivity sums its couplings to the others by the heat flux, and we gave that sum's delta function a Gaussian's standard deviation of 1.1 meV, which is four spacings of the lower half of the modes. The modes have Bose–Einstein statistics, and the structure is frozen at every temperature. Anharmonicity, the long free paths of sound waves, any electrons' heat and a film's interfaces are left out.", "known_error": "It usually reads low, and it failed its check on films. For about 55 bulk oxide glasses at room temperature, it gave a median 0.8 of the measured value, and 0.65 to 1.1 for eight in ten. About a quarter of those were measured as diffusivities, which we multiplied by our own heat capacities. For 19 oxide and nitride films the median was 0.8 too, but that range was 0.5 to 1.6, and it predicted the changes between one laboratory's films no better than assuming none. In–Zn and In–Ga–Zn oxides read 0.45 to 0.75, and no oxide of Hf or Zr could be checked. Other temperatures are nearly unchecked, and the cold values can be much lower still, as Si₃N₄'s was at 100 K.", "cautions": ["Some of these results are doubtful; see the notes after them."], "at_300_k_w_per_m_k": 0.82, "along_x_y_and_z_at_300_k_w_per_m_k": [0.835, 0.805, 0.819], "by_temperature_w_per_m_k": {"100 K": 0.448, "150 K": 0.598, "200 K": 0.7, "250 K": 0.77, "300 K": 0.82, "400 K": 0.88, "500 K": 0.914, "600 K": 0.933}, "notes_on_the_results": {"cautions": ["In this cell, the Bragg reflections are near or over our limit for a glass, so there may be some crystalline order."]}}, "dielectric_response": {"method": "Perturbation theory in r²SCAN+rVV10 by our DFT code, on a shifted 2×2×2 mesh, with the ions' part from the harmonic modes at Γ. One soft mode can dominate that part in a cell.", "known_error": "These weren't themselves checked against measurements. In 356 oxide cells both constants were a median 2% above those of a method in VASP, whose static constant erred by about 25% against measured oxides. That one was 1.6 to 1.8 times too high for five of nine films with much La or Zr, and only 0.4 to 0.6 of the four highest measured constants, those of Nb₂O₅, SrTa₂O₆, LaLuO₃ and a bismuth borate.", "electronic_dielectric_constant": 3.81, "static_dielectric_constant": 12.7, "mean_born_charges_e": {"Al": 2.87, "Ga": 2.94, "O": -2.0, "Sn": 3.94, "Zn": 2.13}}, "run_times": ["r²SCAN+rVV10 relaxation, perturbation theory with a field and Allen–Feldman sums in our DFT code (103 atoms): 564 s on 16 vCPUs (AMD EPYC)."]}